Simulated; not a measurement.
{"title": "On bare rutile TiO₂(110), one Ti atom takes 1 SCH₃", "sort": "removal by an acid", "process": "A model of a step in thermal atomic layer etching. Materials and reagents are varied systematically, so this pair needn't be a known or workable etch.", "surface": "bare rutile TiO₂(110). The reacting atom is one of the top Ti atoms, chosen for its low coordination. It starts with 5 O as neighbours.", "notation": "Each energy is that of its equation's right side less the left, so it's negative where energy is released. What isn't in square brackets is a gas.", "series": [{"series": "On oxides, a metal atom takes 1 SCH₃", "what_changes": "the surface", "here": "bare rutile TiO₂(110)"}, {"series": "On the (110) face of a rutile dioxide, a metal atom takes 1 SCH₃", "what_changes": "the compound", "here": "TiO₂"}, {"series": "On bare rutile TiO₂(110), one Ti atom takes 1 of an anionic ligand", "what_changes": "the ligand", "here": "SCH₃"}, {"series": "On bare rutile TiO₂(110), one Ti atom takes one SCH₃ after another", "what_changes": "their number", "here": 1}], "method": {"slab": "The slab was cut from the bulk crystal, with 3 trilayers, of which the lowest is held. Its back has split water, which stands in for the crystal below. For this record DFT relaxed all but the 54 held atoms of the slab's 126 (Ti₃₆H₁₂O₇₈), in a periodic cell of 10.97 by 10.97 Å at 72° (1.15 nm²) that is 30 Å high.", "dft": "Plane-wave PAW DFT in our DFT code, with a cutoff of 570 eV (around which the plane waves fade out), the Γ point alone, Gaussian smearing of 0.02 eV and a dipole correction. Each gas is one molecule in a box, at the same cutoff. Structures were converged on r²SCAN+rVV10's own forces, to 0.03 eV/Å unless a doubt says otherwise, by our optimiser, in which a learned potential only chooses the next point. Each energy is then a single point with a search for lower electronic states, magnetic ones included. The values in HSE06-D3(BJ), rev-vdW-DF2, RPBE and ωB97M-V are such single points on r²SCAN+rVV10's structures, and not those methods' own minima or saddles. RPBE has no dispersion term, so can put a state that dispersion binds, as it does a large adsorbed molecule, far too high.", "search": "Each changed surface was searched with the potential PET-MAD-S 1.6, learned from r²SCAN without spin, with D3(BJ) added, in 432 relaxations from random starts, short hot dynamics, ligands placed anew, hops of anions and hops of protons. Only forms in which every ligand is whole and bonded to the reacting atom, and no other metal atom has moved by over 1.6 Å, were counted. Those counts include a deeper search, from new starts and with more moves of anions, for the surface with 1 SCH₃ on its Ti atom and 1 H on its O atoms. Molecules' shapes and spins were searched with the learned potential OrbMol-v2. DFT relaxed the lowest one or few of each, and its own lowest is given. A lower form may exist."}, "known_errors": ["This sort missed our check against whether acetylacetone etches oxide powders continuously, a little or not at all, which tests only an order. Over 9 cases, the energy of an atom's whole removal from one flat face in r²SCAN+rVV10 put 7 of 20 like pairs (35%) in the measured order, where the mark was 75% and chance gives 50%. So these energies alone don't tell which oxides an acid etches. No other acid was tested. Split afterwards, 4 of 6 pairs of one valence were right, but only 3 of the other 14. The likely reason is that these energies lack the entropy of the gas that is used up, and so favour a metal that takes more ligands.", "A search with twice the effort and another seed led DFT to a form of one of the changed surfaces over 0.1 eV lower in 11 of 46 repeated cases (by up to 1.33 eV). Those repeats were made without any deeper search. On halides, slabs with 1.5 to 2.1 times the atoms changed 12 cases' energies by 0.076 eV on average (2.1% of their mean size), and by at most 0.22. VASP, on the same structures and where it found the same total moments, changed 26 cases' energies by 0.035 eV on average (1.3% of their mean size), and by at most 0.18. A finer k-mesh changed 24 cases' energies by 0.007 eV on average (0.2% of their mean size), and by at most 0.08.", "With two or more ligands on the atom, one search alone can miss a far lower form. ", "Molecules and crystals passed our check of the changes between like cases, against measured or tabulated enthalpies, which include the vibrations that these energies lack. r²SCAN+rVV10's mean errors, with their shares of the enthalpies' mean size, were 0.17 eV (5%) for 19 sublimations of halides, 0.10 eV (9%) for 13 gaseous dimers and adducts, 0.31 eV (33%) for 9 gas reactions that each exchange two to four F for Cl (half of it from InF₃ alone) and 0.33 eV (35%) for 4 reactions that form gaseous acetylacetonates. In the first two groups its values mostly lie above the enthalpies. On r²SCAN+rVV10's structures the four shares were 4, 8, 50 and 52% in HSE06-D3(BJ); 11, 10, 39 and 46% in rev-vdW-DF2; 43, 42, 41 and 53% in RPBE; 4, 5, 35 and 24% in ωB97M-V.", "Energies are electronic ones, extrapolated to no smearing, with no zero-point, thermal or entropy terms and no spin–orbit coupling. They hold for this slab and coverage, and the slab's size wasn't varied for this case.", "These are differences between minima. No barrier was calculated, nor any decomposition of the ligands, and each gas is the one written molecule, though some would condense or form larger ones."], "doubts": ["Some of these results are doubtful; see the notes after them."], "values": [{"quantity": "energy to take up the last ligand from its acid", "definition": "[the starting surface] + CH₃SH → [the surface with 1 SCH₃ on its Ti atom and 1 H on its O atoms]", "eV": {"r²SCAN+rVV10": -1.22, "HSE06-D3(BJ)": -1.34, "rev-vdW-DF2": -1.05, "RPBE": -0.16, "ωB97M-V": -1.17}, "agreement": "The 4 methods with dispersion agree on the sign, and span 0.29 eV, or 24% of r²SCAN+rVV10's value. RPBE, without dispersion, has the same sign as r²SCAN+rVV10."}], "states": {"about": "All of these are r²SCAN+rVV10's, unless a key names another method. An atom's number is its place in the cell, and a bonded neighbour is any atom within about 1.3 times the sum of the covalent radii. A slab's gap and edges are those of the whole thin slab at its k-points, surface states and underside included, so they aren't the material's own. The dipole is the whole cell's, and is positive where its positive end is on top. Numbers differ from state to state. Positions are those of the reacting atom, its ligands and their bonded neighbours, or of the atoms around a vacancy, with the vacuum along +z.", "each": [{"state": "the starting surface", "formula": "Ti₃₆H₁₂O₇₈", "bonded_neighbours_Å": {"Ti98": "O86 1.79, O110 1.94, O109 1.94, O119 1.94, O118 1.94"}, "bonds_that_tie_it_to_the_surface_Å": {"Ti98": [1.79, 1.94, 1.94, 1.94, 1.94]}, "bader_charges_e": {"Ti98": 2.33}, "gap_eV": {"r²SCAN+rVV10": 2.27, "HSE06-D3(BJ)": 3.43}, "band_edges_from_the_vacuum_eV": {"r²SCAN+rVV10": {"highest_filled": -7.53, "lowest_empty": -5.26}, "HSE06-D3(BJ)": {"highest_filled": -8.27, "lowest_empty": -4.84}}, "dipole_e_Å": -0.52, "positions_Å": "O86 2.40 1.74 12.84; Ti98 2.40 1.73 14.64; O109 0.49 1.84 14.97; O110 2.87 3.58 14.97; O118 1.93 -0.13 14.95; O119 4.31 1.62 14.95"}, {"state": "the surface with 1 SCH₃ on its Ti atom and 1 H on its O atoms", "formula": "Ti₃₆CH₁₆SO₇₈", "other_starts_relaxed_by_dft_lie_higher_by_eV": [0.18, 0.18], "bonded_neighbours_Å": {"Ti98": "O118 1.95, O110 1.96, O109 1.96, O119 1.97, O86 2.19, S127 2.35", "H132": "O122 0.98"}, "bonds_that_tie_it_to_the_surface_Å": {"Ti98": [1.95, 1.96, 1.96, 1.97, 2.19]}, "ligands'_bonds_to_metal_atoms_Å": ["SCH₃: S127–Ti98 2.35"], "rise_from_its_starting_place_Å": 0.39, "bader_charges_e": {"Ti98": 2.25, "S127": -0.43, "sum over the ligands": -0.38}, "gap_eV": {"r²SCAN+rVV10": 1.59, "HSE06-D3(BJ)": 2.44}, "band_edges_from_the_vacuum_eV": {"r²SCAN+rVV10": {"highest_filled": -6.6, "lowest_empty": -5.01}, "HSE06-D3(BJ)": {"highest_filled": -7.06, "lowest_empty": -4.62}}, "dipole_e_Å": -0.35, "positions_Å": "O86 2.39 1.75 12.84; Ti98 2.38 1.75 15.03; O109 0.43 1.85 14.86; O110 2.89 3.64 14.93; O118 1.91 -0.14 14.93; O119 4.34 1.64 14.93; O122 0.51 4.30 16.11; S127 2.20 1.88 17.37; C128 0.90 0.68 17.77; H129 0.75 0.68 18.85; H130 -0.05 0.98 17.30; H131 1.20 -0.32 17.45; H132 0.96 3.70 16.75"}, {"state": "CH₃SH", "formula": "CH₄S", "bonded_neighbours_Å": {"H1": "S2 1.34"}, "bader_charges_e": {"H1": -0.06, "S2": 0.02}}]}, "notes_on_the_results": {"doubts": ["Binding on this face swings with the number of layers. On the bare slab, split water is bound about 0.1 eV (8%) more strongly than the mean for six and seven layers, and NH₃ within 2% of it. The slab's highest filled level lies in its lower half, about 0.3 eV inside the upper half's gap."]}, "run_times": ["r²SCAN+rVV10 relaxation in our DFT code, with the learned potential PET-MAD choosing the steps, 4 runs (126 to 132 atoms): 57 to 270 s each on 16 vCPUs (AMD EPYC, Intel Xeon).", "r²SCAN+rVV10 single point in our DFT code, with a search for lower electronic states, 4 runs (126 to 132 atoms): 87 to 207 s each on 16 vCPUs (AMD EPYC, AMD EPYC 9755, Intel Xeon).", "search for low forms with the learned potential PET-MAD and D3(BJ), 4 runs (129 to 132 atoms): 1,437 to 6,318 s each on 16 vCPUs (AMD EPYC, Intel Xeon).", "search for low forms with the learned potential PET-MAD and D3(BJ) (126 atoms): 2,694 s on 32 vCPUs (AMD EPYC).", "rev-vdW-DF2 single point in our DFT code, with a search for lower electronic states, 2 runs (126 to 132 atoms): 41 to 94 s each on 16 vCPUs (AMD EPYC, Intel Xeon 6975P-C).", "RPBE single point in our DFT code, with a search for lower electronic states, 2 runs (126 to 132 atoms): 26 to 75 s each on 16 vCPUs (AMD EPYC).", "HSE06-D3(BJ) single point in our DFT code, with a search for lower electronic states (126 atoms): 19 s on one H200.", "ωB97M-V single point in our DFT code, with a search for lower electronic states (126 atoms): 35 s on one H100.", "HSE06-D3(BJ) single point in our DFT code, with a search for lower electronic states (132 atoms): 686 s on 16 vCPUs (Intel Xeon 6975P-C).", "ωB97M-V single point in our DFT code, with a search for lower electronic states (132 atoms): 1,572 s on 16 vCPUs (Intel Xeon).", "search for a molecule's low forms with the learned potential OrbMol-v2 (6 atoms): 11 s on 8 vCPUs (AMD EPYC).", "r²SCAN+rVV10 relaxation of a molecule in our DFT code, with the learned potential OrbMol-v2 choosing the steps (6 atoms): 18 s on 16 vCPUs (AMD EPYC).", "r²SCAN+rVV10 single point of a molecule in our DFT code, with a search for lower electronic states (6 atoms): 41 s on 8 vCPUs (AMD EPYC).", "rev-vdW-DF2 single point of a molecule in our DFT code, with a search for lower electronic states (6 atoms): 25 s on 8 vCPUs (AMD EPYC).", "RPBE single point of a molecule in our DFT code, with a search for lower electronic states (6 atoms): 13 s on 8 vCPUs (AMD EPYC).", "HSE06-D3(BJ) single point of a molecule in our DFT code, with a search for lower electronic states (6 atoms): 25 s on 8 vCPUs (AMD EPYC).", "ωB97M-V single point of a molecule in our DFT code, with a search for lower electronic states (6 atoms): 85 s on 8 vCPUs (AMD EPYC)."]}